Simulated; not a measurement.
{"formula": "CaLa2H8", "space_group": "Immm", "property": "spin–orbit splittings at the band edges", "method": {"name": "r²SCAN with spin–orbit coupling", "program": "dft", "known_error": "In our tests on 11 semiconductors with no atom heavier than tellurium, r²SCAN's split-off energies were typically 5% under the measured ones (in Carrier and Wei, arXiv:cond-mat/0403409), while its gaps are usually too narrow, and its spin splittings have had only one test against measurement (Sakano et al., arXiv:1205.3005)."}, "notes": ["The bands, and so the gap, were made self-consistent with spin–orbit coupling, with no atom moved.", "The crystal has an inversion, which with time reversal keeps every level twofold, so no band's spins are split.", "Coordinates of k are in the reciprocal axes of the conventional cell.", "The remaining notes are on the crystal's structure and ground state.", "The gap in r²SCAN is typically 20 to 30% too narrow, by our tests."], "structure": {"cell": {"a": 4.007, "b": 5.33, "c": 11.939}, "sites": [["Ca", "2a", 0, 0, 0], ["La", "4i", 0, 0, 0.324], ["H", "4h", 0, 0.2335, 0.5], ["H", "4j", 0.5, 0, 0.1905], ["H", "8l", 0, 0.2639, 0.1486]], "relaxed_in": "r²SCAN", "starting_structure": "a calculated one from the Alexandria database"}, "values": {"r²SCAN_gap_without_the_coupling_eV": 1.66, "r²SCAN_gap_with_the_coupling_eV": 1.66, "valence_top_at": "near k = (0, 0.25, 1)", "conduction_bottom_at": "near k = (0.38, 0, 1)", "valence_spin_splitting_meV": 0, "valence_spin_splitting_coefficient_α_eV_Å": 0, "conduction_spin_splitting_meV": 0, "conduction_spin_splitting_coefficient_α_eV_Å": 0}, "ground_state": {"method": "r²SCAN", "program": "dft", "energy_above_hull_meV_per_atom": 6, "magnetic_order": "none"}, "notes_on_the_results": {"notes": ["Without the coupling, neither edge is a threefold level that lies clear of the other bands, so no split-off energy is given."]}, "run_times": {"this_property": ["r²SCAN+SOC single point with band energies (11 atoms, 72 k-points, with a search for the band edges over many further k-points): 9 s on 16 vCPUs (Intel Xeon)."]}}